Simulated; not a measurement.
{"formula": "LuAlO3", "space_group": "Pnma", "property": "surface energy and band edges", "of": {"face": "(0 1 0)", "terminations": ["LuO, with O at 1.46 Å beneath it as cut", "O, with Al at 0.37 Å beneath it as cut"]}, "method": {"name": "r²SCAN on a slab", "program": "dft"}, "notes": ["The cut breaks 22.1 Lu–O (2.23 to 2.56 Å) and 7.4 Al–O (1.90 Å) bonds per nm², for the two new faces together.", "The slab's two sides differ, so its energy and stress are their means, and any pair of numbers is in the order of the terminations.", "The slab is bare and stoichiometric. A learned potential (PET-OMat) chose its cut.", "The remaining notes are on the crystal's structure and ground state.", "The gap in r²SCAN is typically 20 to 30% too narrow, by our tests."], "caution": "Some of these results are doubtful; see the notes after them.", "structure": {"cell": {"a": 5.33, "b": 7.307, "c": 5.094}, "sites": [["Lu", "4c", 0.0632, 0.25, 0.484], ["Al", "4a", 0, 0, 0], ["O", "4c", 0.471, 0.25, 0.5971], ["O", "8d", 0.2007, 0.5504, 0.6992]], "relaxed_in": "r²SCAN", "starting_structure": "a calculated one from the Materials Project", "slab": {"atoms": 60, "thickness_A": 21.9, "surface_cell": {"a": 5.09, "b": 5.33, "gamma": 90.0}}}, "values": {"mean_surface_energy_J_per_m2": null, "ionisation_energy_eV": null, "electron_affinity_eV": null}, "ground_state": {"method": "r²SCAN", "program": "dft", "energy_above_hull_meV_per_atom": 8, "magnetic_order": "none"}, "notes_on_the_results": {"notes": ["As cut, the slab has an electric field inside, from a polar cut or from charge that passes between its sides, and it wasn't relaxed. Another termination of this face needn't have one. Such a field tilts a slab's levels, and makes its energy depend on its thickness. So its figures are unreliable, and none is given as a value.", "The remaining notes are on the crystal's structure and ground state.", "Learned potentials relaxed some other structures of this formula and put them higher, and DFT didn't calculate them, so one may still be lower."], "on_the_method": {"known_error": "None applies, since it gives no value."}}, "run_times": {"this_property": ["The learned potential PET-OMat, first guess at the structure, which DFT may not use (20 atoms): 8 s on 4 vCPUs (AMD EPYC).", "The learned potential PET-OMat, screening and relaxations of candidate slabs, 5 runs: from 1.8 min (at most 128 atoms, 1 face) to 8.1 min (at most 128 atoms, 12 faces) on 16 vCPUs, summing to 19 min.", "r²SCAN relaxation in a fixed cell, 8 runs (cell with vacuum): from 21 s (40 atoms, 12 k-points, 5 steps) to 2.0 min (120 atoms, 9 k-points, 6 steps) on 16 vCPUs (AMD EPYC), summing to 6.4 min.", "r²SCAN single point, 6 runs: from 12 s (20 atoms, 4×4×4 k-mesh) to 48 s (40 atoms, 12 k-points, cell with vacuum) on 4 vCPUs (AMD EPYC), summing to 3.1 min.", "r²SCAN single point, 11 runs: from 19 s (80 atoms, 4 k-points, cell with vacuum) to 78 s (60 atoms, 121 k-points, cell with vacuum) on 16 vCPUs (AMD EPYC), summing to 6.5 min.", "r²SCAN single point, 2 runs (20 atoms, 60 k-points): 9 to 33 s each on 4 vCPUs (AMD EPYC).", "r²SCAN single point with band energies, 4 runs (cell with vacuum): from 51 s (60 atoms, 12 k-points, bands at 22 k-points) to 3.1 min (120 atoms, 9 k-points, bands at 20 k-points) on 16 vCPUs (AMD EPYC), summing to 6.8 min.", "r²SCAN single point with band energies, 2 runs (20 atoms, bands at 1 k-point): 5 s (36 k-points) and 8 s (32 k-points) on 4 vCPUs (Intel Xeon 6975P-C).", "HSE06 single point with band energies (20 atoms, 36 k-points, bands at 4 k-points): 19 s on 16 vCPUs (AMD EPYC).", "HSE06 single point, 4 runs (cell with vacuum): from 61 s (40 atoms, 6 k-points) to 2.0 min (60 atoms, 6 k-points) on 16 vCPUs (AMD EPYC), summing to 6.2 min.", "Together these used 12 vCPU-hours.", "These runs were for 5 cuts of its faces together."]}}